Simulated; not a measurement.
{"formula": "ZnTe", "space_group": "P6_3mc", "property": "point defect", "of": {"defect": "Ho on Zn's site"}, "method": {"name": "HSE06 supercell at one k-point, with the atoms held where r²SCAN+rVV10 left them after a search in PBEsol, and corrected for its size, with the 4f electrons of Ho held in the core, as many as Ho³⁺ has", "program": "VASP 6.6.1, with our DFT code for the band gap and the permittivities, and pydefect 0.10.1 for the correction", "known_error": "This sort of defect wasn't checked systematically, but donors' levels deeper than 0.1 eV were 0.3 eV from measured ones on average, and anion vacancies' 0.5 eV; any level at which the 4f shell of Ho gains or loses an electron is missing, and so is any charge that needs one."}, "notes": ["Charges from +1 to −3 were calculated, in a supercell of 48 atoms whose images lie 11.1 Å apart. There, at one mean-value k-point, away from Γ, VASP relaxed 22 defect structures with PBEsol, and then, with r²SCAN+rVV10, the best at each charge that the defect held. A relaxation stops, often at its first step in the second functional, once it is predicted to gain under 4 meV more in the first or 8 meV in the second, and that gain is counted. One that runs out of steps may have up to 50 meV left. The size correction (after Kumagai and Oba) uses a static permittivity of 9.8 to 10.3 by axis.", "The 4f electrons of Ho are held in the core, so any band edge, level or trapping that they would bring is left out.", "This Ho has its usual valence at a charge of +1, so at −1 the last electrons may be trapped on the host's atoms beside it. Only the nearest neighbours are listed, so longer bonds may be left out.", "The remaining notes are on the crystal's structure and ground state.", "A real form can lie above another if it is made at high pressure or temperature. DFT can also misrank two forms, as r²SCAN puts rutile above anatase, and hcp Co above bcc.", "The gap in r²SCAN+rVV10 is typically 20 to 30% too narrow, by our tests.", "With spin–orbit coupling a gap in r²SCAN+rVV10 is usually too narrow, so it needn't be nearer the real one than the gap without."], "values": {"host_band_gap_eV": 2.34, "stable_charges": [1, -1], "transition_levels": [{"charges": "+1/-1", "above_valence_band_eV": 1.98, "below_conduction_band_eV": 0.37}]}, "structure": {"cell": {"a": 4.288, "c": 7.065}, "sites": [["Zn", "2b", "1/3", "2/3", 0], ["Te", "2b", "1/3", "2/3", 0.3732]], "relaxed_in": "r²SCAN+rVV10", "starting_structure": "a measured one from the Crystallography Open Database"}, "ground_state": {"method": "r²SCAN+rVV10", "program": "our DFT code", "energy_above_hull_meV_per_atom": 6, "magnetic_order": "none"}, "notes_on_the_results": {"notes": ["VASP then ran HSE06 on six of the defect's structures and on the perfect cell, with the atoms held. Those are the states that were stable in r²SCAN or might become so, and the hybrid hasn't tested any other charge. The valence-band top is the perfect cell's highest level, moved by r²SCAN's step from its k-point to the true top, and the gap of 2.3 eV is HSE06's by our DFT code. These values leave out spin–orbit coupling, which narrows the ground state's gap by 0.28 eV.", "As the Fermi level rises through the gap, the defect's charge goes from +1 to −1. (+1/−1) lies 1.98 eV above the valence-band top and 0.37 eV below the conduction-band bottom. It takes more than one electron at once (negative U), and there the charge 0 lies 0.34 eV higher.", "Counting from the valence-band top, the study from r²SCAN+rVV10's energies, in the same gap, has (+1/−1) at 1.81 eV; (−1/−3) at 2.31 eV.", "At a charge of +1, it has 4 Te at 2.88 to 2.92 Å, where Zn had 4 Te at 2.63 Å. At a charge of −1, it has 4 Te at 2.90 to 2.98 Å and 2 Zn at 3.01 to 3.04 Å, where Zn had 4 Te at 2.63 Å, and lies 0.3 Å off the site, and 2 Zn atoms have moved 1.2 Å towards the defect's site.", "The remaining notes are on the crystal's structure and ground state.", "The crystal lies 6 meV per atom above another structure of this formula, a measured one (COD 1540181) in space group F-43m."]}, "run_times": {"this_property": ["Our DFT code, r²SCAN single point, 2 runs (4 atoms): 5 s (108 k-points) and 8 s (486 k-points) on 4 vCPUs (AMD EPYC).", "Our DFT code, r²SCAN single point with band energies, 3 runs (4 atoms): from 5 s (108 k-points, bands at 3 k-points) to 9 s (108 k-points, bands at 64 k-points) on 4 vCPUs (AMD EPYC), summing to 21 s.", "Our DFT code, HSE06 single point with band energies (4 atoms, 108 k-points, bands at 2 k-points): 36 s on 16 vCPUs (AMD EPYC).", "Our DFT code, r²SCAN DFPT Γ-point phonons, permittivity and Born charges with their ground state (4 atoms, 196 k-points, 600-point k-mesh for the density and further k-points of its own for the field's response): 79 s on 4 vCPUs (AMD EPYC).", "pydefect, finite-size charge corrections, 33 runs: 2 to 3 s each on 4 vCPUs (AMD EPYC), summing to 88 s.", "Its runs, timed or not, include those on the perfect crystal, and the semilocal search for the defect's structures."]}}